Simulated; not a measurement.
{"film": "amorphous In–Ga–Zn oxide (In:Ga:Zn = 1:1:2)", "defect": "an oxygen vacancy", "method": "Plane-wave PAW DFT in VASP 6.6.1, with the potentials In_d, Ga_d_GW, Zn, O and H, at 450 eV, in a periodic amorphous cell of about 72 metal atoms, made self-consistent at the one k-point (¼, ¼, ¼). Each run begins with a rough one in PBEsol, which in a charged cell gives a BRMIX warning, as it starts from neutral atoms. Every run is a single point at a structure that r²SCAN relaxed in our DFT code, in a cell that a learned potential had quenched. A defect's structure is a minimum from a search about one site. It needn't be the lowest there, nor its charge the stable one. The cell has one defect for about 100 O, and a uniform background cancels any charge. Its O are matched to the perfect film's by the least movement, which also names any vacant site, and a distance from the defect is from the nearest of that site and its H. r²SCAN and LAK are meta-GGAs, and HSE06 is a screened hybrid. A hyperfine coupling, as ESR or ENDOR sees it, is between the cell's one unpaired electron and a nucleus, with the atoms at rest, scalar relativity and no spin–orbit coupling. It has an isotropic (Fermi contact) part and a dipolar one, and its principal values include both. The core's polarisation is included for O, and left out for the metals. The nuclear g-factors are 5.586 for ¹H, −0.758 for ¹⁷O, 1.231 for ¹¹⁵In, 1.344 for ⁶⁹Ga and 0.350 for ⁶⁷Zn, from PySCF's table. An atom's spin is that within its own sphere, so the atoms' spins add up to less than one, and H's small sphere holds only about 37% of a neutral H atom's. The spread is the share of the atoms over which the spin lies, by the participation ratio of their spins' sizes. The pattern's standard deviation is that in field of all the ESR lines together, resolved splittings included, from the couplings of all the cell's In, Ga and H, taken as those isotopes, over all directions, at a g of 2 and in a much greater field. It isn't one line's width, and where one nucleus gives most of it, ESR may see separate lines. In, Ga and Zn count as bonded to O within 2.65, 2.35 and 2.5 Å, and to H within 2.45, 2.2 and 2.25, and H to O within 1.3.", "film's_making": "The film is modelled by 8 cubic, periodic and stoichiometric cells of 162 atoms, with no surface and no hydrogen of their own. A learned potential cooled each from a melt, at 30 K/ps from 1,900 to 700 K, at no pressure. Most compositions were cooled more slowly, but those like this one then tend to crystallise. r²SCAN relaxed the cells to zero pressure, though a cube keeps a shear stress of about 1 GPa, and aged them: it put a vacancy (neutral, and +2) or a proton at each O, or a hydride beside each metal atom, relaxed, undid that and relaxed again, and kept any form that was over 0.04 eV lower with no O–O or metal–metal bond. A wider search can still find lower ones. A sputtered or ALD film isn't made so, and its structure may differ.", "known_errors": "Such a form is almost never the stable one, and many sites have none. Of about 2,100, 99% lay over the mean of the two neighbouring charges in HSE06, and a neutral H atom by 1.7 to 3.2 eV. In eight small radicals in r²SCAN, each element's largest principal values were on average within 3% of those of PySCF with all electrons. In another, whose spin lies in a p orbital of O, r²SCAN's isotropic part there was 50% too large, and HSE06's 4%. At a Zn with spin in its d shell, the core's term that is left out can exceed the isotropic coupling. In six defects' cells in r²SCAN, four k-points moved the largest isotropic coupling by at most 3%, though in three the gap closed, so a larger cell, which wasn't tried, might not hold the electron so. LAK's and HSE06's values are at r²SCAN's structure, and would differ at their own. No second code has repeated a film.", "lab_check": "Against the largest principal values at ten nuclei, of interstitial Zn in ZnSe, H in CaF₂, muonium in MgO and the radicals ZnH, GaO and InO, HSE06's median miss was 5%, with eight within 30%, which passes our bars of 15% and three quarters. r²SCAN's was 5%, and LAK's 6%. But the only Ga and In among them, in GaO and InO, were 46 and 68% too small in HSE06, 30 and 44% in r²SCAN, and 10 and 12% in LAK. We found no measured coupling of a vacancy, or in a film.", "series": "Hyperfine couplings: oxygen vacancies in amorphous In–Ga–Zn oxide (In:Ga:Zn = 1:1:2)", "cell": {"name": "cell 7, site 108", "atoms_with_no_defect": "In18 Ga18 Zn36 O90", "side_Å": 12.91, "film's_density_g/cm³": 5.67}, "charge": "+1", "metals_about_the_vacant_site_in_the_perfect_film": "GaZn2", "atoms_within_4_Å_of_the_defect_or_described_below,_by_their_numbers_in_this_cell,_xyz_in_Å": "the vacant site: 0.00 0.00 0.00; Ga 35: 0.09 -1.07 -1.61; Zn 52: 0.01 2.06 -0.26; Zn 58: -1.61 0.72 1.73; O 85: -0.60 2.39 1.52; O 153: -0.94 -2.51 -1.15; O 120: -1.38 2.12 -1.51; O 101: 1.45 -1.48 2.28; O 90: -0.73 -0.28 -3.07; Zn 67: -2.26 -2.26 0.36; Ga 18: -2.15 0.72 -2.39; O 84: 1.70 -1.86 -2.18; O 86: 1.62 2.89 -0.77; O 106: -3.19 -0.29 -1.26; O 110: -3.02 -0.84 1.44; O 160: -1.16 -0.43 3.27; Ga 21: -0.19 -1.96 2.90; O 140: -1.18 -3.09 1.79; Zn 51: 2.17 0.04 3.14; O 143: 3.76 -0.16 -0.67; O 72: -3.26 1.76 1.35; In 5: 3.38 1.88 -0.95; In 1: -1.25 -4.10 -2.68; Zn 39: -0.54 -1.20 -4.80", "about_this_form": ["The perfect film here is a lower form of the cell, to which the search for this defect led."], "electrons": "one more than O²⁻, OH⁻, H⁻ and H₂ need", "spin's_spread": {"r²SCAN": 0.036, "LAK": 0.039, "HSE06": 0.031}, "atom_with_the_most_spin_in_its_sphere": {"r²SCAN": "Ga 35", "LAK": "Ga 35", "HSE06": "Ga 35"}, "nuclei,_which_are_any_H_and_the_atoms_with_the_most_spin_or_contact_density": [{"nucleus": "⁶⁹Ga of atom 35", "neighbours": "O at 1.83, 1.85 and 1.88 Å; nearest metal Ga at 2.97 Å", "from_the_defect_Å": 1.94, "in_the_perfect_film": "O at 1.82, 1.83, 1.87 and 1.89 Å; nearest metal Ga at 3.00 Å", "moved_from_there_Å": 0.25, "spin_in_s,_p_and_d": {"r²SCAN": "0.098 0.106 0.005", "LAK": "0.099 0.101 0.003", "HSE06": "0.101 0.109 0.007"}, "isotropic_coupling_MHz": {"r²SCAN": 1884, "LAK": 1941, "HSE06": 1927}, "principal_values_MHz": {"r²SCAN": [1816, 1817, 2020], "LAK": [1869, 1871, 2083], "HSE06": [1855, 1857, 2069]}}, {"nucleus": "¹⁷O of atom 90", "neighbours_(and_how_many_O_each_metal_has)": "Ga at 1.85 Å (3 O), Ga at 1.86 Å (4 O), Zn at 1.97 Å (4 O)", "from_the_defect_Å": 3.17, "in_the_perfect_film": "Ga at 1.87 Å (4 O), Ga at 1.87 Å (4 O), Zn at 1.92 Å (4 O)", "moved_from_there_Å": 0.2, "spin_in_s,_p_and_d": {"r²SCAN": "0.005 0.053 0.000", "LAK": "0.005 0.056 0.000", "HSE06": "0.006 0.052 0.000"}, "isotropic_coupling_MHz": {"r²SCAN": -45.4, "LAK": -47.9, "HSE06": -46.5}, "principal_values_MHz": {"r²SCAN": [-34.1, -34.5, -67.6], "LAK": [-37.0, -37.4, -69.4], "HSE06": [-35.1, -35.8, -68.7]}}, {"nucleus": "¹⁷O of atom 153", "neighbours_(and_how_many_O_each_metal_has)": "Ga at 1.83 Å (3 O), Zn at 2.01 Å (4 O), In at 2.23 Å (6 O), Zn at 2.50 Å (5 O)", "from_the_defect_Å": 2.92, "in_the_perfect_film": "Ga at 1.83 Å (4 O), Zn at 2.06 Å (4 O), In at 2.16 Å (6 O)", "moved_from_there_Å": 0.17, "spin_in_s,_p_and_d": {"r²SCAN": "0.004 0.049 0.000", "LAK": "0.005 0.053 0.000", "HSE06": "0.005 0.047 0.000"}, "isotropic_coupling_MHz": {"r²SCAN": -39.6, "LAK": -41.2, "HSE06": -39.6}, "principal_values_MHz": {"r²SCAN": [-29.6, -29.7, -59.5], "LAK": [-31.2, -31.3, -61.0], "HSE06": [-29.5, -29.9, -59.4]}}, {"nucleus": "⁶⁷Zn of atom 52", "neighbours": "O at 1.87, 1.88 and 1.91 Å; nearest metal Zn at 2.89 Å", "from_the_defect_Å": 2.07, "in_the_perfect_film": "O at 1.88, 1.92, 1.97 and 2.02 Å; nearest metal Zn at 2.64 Å", "moved_from_there_Å": 0.27, "spin_in_s,_p_and_d": {"r²SCAN": "0.006 0.015 0.010", "LAK": "0.004 0.013 0.013", "HSE06": "0.006 0.015 0.008"}, "isotropic_coupling_MHz": {"r²SCAN": 25.4, "LAK": 14.9, "HSE06": 26.4}, "principal_values_MHz": {"r²SCAN": [20.9, 22.0, 33.4], "LAK": [10.0, 11.0, 23.7], "HSE06": [22.0, 22.9, 34.2]}}, {"nucleus": "⁶⁷Zn of atom 39", "neighbours": "O at 1.94, 1.97, 1.98 and 2.07 Å; nearest metal Zn at 2.77 Å", "from_the_defect_Å": 4.98, "in_the_perfect_film": "O at 1.92, 1.95, 1.99 and 2.27 Å; nearest metal Zn at 2.81 Å", "moved_from_there_Å": 0.28, "spin_in_s,_p_and_d": {"r²SCAN": "0.002 0.002 0.003", "LAK": "0.002 0.002 0.003", "HSE06": "0.002 0.002 0.002"}, "isotropic_coupling_MHz": {"r²SCAN": 8.7, "LAK": 8.0, "HSE06": 8.6}, "principal_values_MHz": {"r²SCAN": [7.5, 8.6, 10.1], "LAK": [6.9, 7.8, 9.4], "HSE06": [7.7, 8.3, 9.7]}}, {"nucleus": "¹¹⁵In of atom 1", "neighbours": "O at 2.09, 2.13, 2.19, 2.20, 2.23 and 2.29 Å; nearest metal Zn at 2.99 Å", "from_the_defect_Å": 5.05, "in_the_perfect_film": "O at 2.09, 2.16, 2.17, 2.21, 2.21 and 2.28 Å; nearest metal Zn at 2.94 Å", "moved_from_there_Å": 0.04, "spin_in_s,_p_and_d": {"r²SCAN": "0.003 0.002 0.001", "LAK": "0.002 0.002 0.001", "HSE06": "0.003 0.002 0.001"}, "isotropic_coupling_MHz": {"r²SCAN": 78.1, "LAK": 66.5, "HSE06": 72.7}, "principal_values_MHz": {"r²SCAN": [74.9, 75.4, 84.2], "LAK": [63.1, 63.5, 72.9], "HSE06": [69.4, 69.7, 78.8]}}], "ESR_pattern's_standard_deviation_mT": {"whole": {"r²SCAN": 75.9, "LAK": 78.0, "HSE06": 77.5}, "without_the_nucleus_that_adds_most": {"r²SCAN": 9.0, "LAK": 7.4, "HSE06": 8.1}}, "run_times": ["r²SCAN single point with spin, and hyperfine couplings, in VASP (161 atoms): 2,248 s on 16 vCPUs (AMD EPYC).", "LAK single point with spin, and hyperfine couplings, in VASP (161 atoms): 2,802 s on 16 vCPUs (AMD EPYC).", "HSE06 single point with spin, and hyperfine couplings, in VASP (161 atoms): 3,545 s on 32 vCPUs (AMD EPYC)."]}